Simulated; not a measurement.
{"step": "MoOCl4* + H* → MoOCl3* + HCl*", "covered_by": "H*, 12 in the cell, or 10.8 a nm²", "face": "Mo(321)", "about": "Part of a network of reactions for the thermal atomic layer deposition of Mo on itself. The slab was cut from the crystal at rev-vdW-DF2's lattice (a = 3.149 Å), and is 8.2 Å thick, with its lowest 45% of atoms held. It has narrow (110) terraces, between close-packed steps. In rev-vdW-DF2's tests of this slab with Cl, CO and an adatom, a finer k-mesh than the energies' moved an energy of adsorption by up to 0.02 eV (0.9%), a wider cell (where the site was the same) by 0.010 eV (0.5%), and more held layers by 0.007 eV (0.4%), where the percentages are of those energies' mean size.", "method": "Plane-wave PAW DFT in our DFT code. rev-vdW-DF2 made the structures and vibrations, from starts that learned potentials proposed, and r²SCAN+rVV10, optB88-vdW and RPBE are single points on those structures. optB88-vdW is close kin to rev-vdW-DF2, so their agreement shows little. RPBE has no dispersion, so it binds large fragments too weakly, to the slab and to each other. A star marks what is adsorbed. Energies are electronic, with no zero-point energy unless they say so. PET-MAD ran with D3 dispersion. The slab is Mo66, with its lowest 30 atoms held, in a cell of 1.11 nm² by 25 Å, with a dipole correction. Its k-mesh is 2×2 shifted for structures and 3×3 for energies, which are extrapolated from a Gaussian smearing of 0.2 eV. Each energy had a search for lower electronic states. rev-vdW-DF2's also tested for a magnet, and the other methods have spin only where it found one. In a bond or a structure the slab's atoms are marked (s) and the layer's (l), and z is from the slab's highest atom under the layer alone. Atoms count as bonded within 1.22 times the sum of their covalent radii plus 0.1 Å, and hollows of different stacking aren't told apart. Wavenumbers are with the slab held still, so by the reduced mass the stretch of a bond to one of its atoms is too low, by up to about half where that atom is much the lighter. The layer is held still too, so the stretch of a heavy atom's bond to one of its light atoms can be several times too low. The layer's copies are spectators, and whatever the equation names is added to them. Every structure has that same count, which stay whole on the slab but are arranged anew, and its energy is taken against the layer alone, as its own search arranged it, which needn't be the lowest way. What is added can squeeze the spectators into the rest of a small cell, which can cost more than on a wide face at this coverage. Only a metal atom that is added, bare or in a complex, may bond to spectators, and not if one of its ligands is their like. Any other bond to one counts as another species, and so as another step. Whether such a layer would form, or last at a process's temperature, isn't tested here. Each reactant and product is at its lowest found, in a cell of its own with the whole layer. But MoOCl4* was sought by landing the free molecule, so a lower form may lie behind a barrier. A path may pass through such a form, and the values still count from the given one.", "the_layer_alone_in_rev-vdW-DF2": {"copies_by_their_bonds": {"H to 3 Mo": 6, "H to 2 Mo": 6}}, "search": "The learned potential PET-MAD began 36 scans and 80 guesses with the bonds half made, tried tops in 80 further arrangements of the spectators, and refined the lowest. DFT tried 2 of its lowest paths, and a lower one may exist. Moves between sites, of the spectators too, are taken to be faster than the step.", "known_errors": ["Against 15 barriers of small molecules on Ru, Rh, Ir and NiAl, derived from measurements (three are those of functionals that match molecular beams, one of them RPBE), the mean absolute error was 0.41 eV (46% of the mean size) in rev-vdW-DF2, 0.50 (55%) in r²SCAN+rVV10, 0.35 (39%) in optB88-vdW and 0.16 (18%) in RPBE. On average rev-vdW-DF2 put the 7 from the gas 0.56 eV (77%) too low, the 5 splittings on the surface 0.29 eV (31%) too low and the 3 recombinations 0.28 eV (22%) too high. In rev-vdW-DF2, 29 differences between them of over 0.2 eV (0.87 on average) were 58% off, and 86% had the right sign. So rev-vdW-DF2 missed our pass mark (0.2 eV and 25%, with differences under 50% off and 85% right in sign). RPBE met it. Trends between faces are barely tested. No measured case had a halogen, a precursor or a large ligand, or was on Mo or a silicide.", "In all 26 whole reactions that were checked against tabulated enthalpies (of metal halides, carbonyls and RuO₄), all four methods put the way from the gaseous precursor to the film too far uphill, by a mean 1.6 to 1.9 eV a molecule (47% to 57% of the mean size). Their spread doesn't show this error, and how it's shared among the steps is unknown.", "That check is of clean faces. Among spectators only two values were checked, water's binding among O on Ru and CO's barrier to burning among O on Rh (with 0.44 of a layer, against the measured 0.5), and the mean absolute error was 0.18 eV (20% of the mean size) in rev-vdW-DF2, 0.33 (37%) in r²SCAN+rVV10, 0.18 (21%) in optB88-vdW and 0.27 (30%) in RPBE. These are too few for a pass.", "A lower arrangement may exist. A fragment that is no step's reactant has seldom had such a start.", "Of 161 random states and tops on covered faces, a search twice as long from another seed found one lower by over 0.1 eV for 29 (18%), by 1.12 eV at most, and only a higher one for 25. It found one for 1 of the 2 that had none.", "In 14 random cases with no spin in the narrower cells, VASP's r²SCAN+rVV10 gave the saddles' heights over their two ends within 0.008 eV of this program's on average (1.0% of their mean size), and 0.04 eV at worst."], "outcome": "On the lowest proposed path DFT couldn't converge this step's saddle, so the barrier is only an estimate, which may be too high or too low. The top is no stationary point: DFT relaxed it with its reacting coordinates held where PET-MAD's path was highest, and with springs on any other bond within the adsorbate that was about to part. ", "in_rev-vdW-DF2": {"apart": {"MoOCl4*": "Mo to 4 Mo; Cl to 2 Mo (×2); Cl to 1 Mo; O to 3 Mo", "H*": "H to 3 Mo"}, "at_the_top": {"bonds_to_the_slab_Å": {"Mo1–Mo(s)": [2.51, 2.61, 2.61, 3.2, 3.23], "Cl2–Mo(s)": [2.53], "Cl3–Mo(s)": [2.64, 2.65], "Cl4–Mo(s)": [2.75], "Cl5–Mo(s)": [2.53, 2.66], "O6–Mo(s)": [2.04, 2.07, 2.14], "H7–Mo(s)": [2.09, 2.11]}, "own_bonds_Å": {"Mo1–Cl2": 2.41, "Mo1–Cl4": 2.52, "Mo1–Cl5": 2.57, "Mo1–O6": 2.15, "Cl3–H7": 1.44}, "bader_charge_e": -2.13, "bader_charges_e": {"Mo1": 0.89, "Cl2": -0.55, "Cl3": -0.37, "Cl4": -0.56, "Cl5": -0.53, "O6": -1.09, "H7": 0.09}, "work_function_eV": {"the_layer_alone": 5.1, "with_it": 5.06}, "wavenumbers_cm-1": "390i 177i 74 88 102 114 124 133 149 162 179 194 197 245 254 299 341 381 455 513 1154", "to_the_nearest_spectators_Å": ["Cl5–H(l) 2.67", "O6–H(l) 2.70", "Cl2–H(l) 2.72"], "structure_Å": "Mo1 0.00 0.00 0.77; Cl2 0.75 -1.83 2.15; Cl3 4.30 0.96 2.12; Cl4 1.09 1.85 2.09; Cl5 -2.23 0.12 2.04; O6 -0.84 1.87 0.11; H7 3.35 0.82 1.05; Mo(s) 0.15 -0.63 -1.66; Mo(s) -1.85 1.22 -1.54; Mo(s) 1.16 1.85 -0.66; Mo(s) 0.12 -3.16 0.09; Mo(s) -2.08 -1.39 0.02; Mo(s) 4.05 2.47 -0.03; Mo(s) -4.01 0.44 0.10; Mo(s) -0.85 3.74 -0.79; Mo(s) 3.09 0.02 -0.89; H(l) -4.00 -1.36 0.72; H(l) -2.67 3.85 -0.06; H(l) 2.01 -3.24 0.20"}}, "notes": ["Past the top further bonds part, to give MoOCl2* + HCl* + Cl*, so the path doesn't end at the equation's products."], "doubts": ["Some of these results are doubtful; see the notes after them."], "notes_on_the_results": {"doubts": ["On PET-MAD 21 of 56 starts of MoOCl4* broke up, so it may split where it reaches the slab, as most of those starts put it in a ready hole in the layer. Its state is only the lowest that stayed whole.", "On PET-MAD 50 of 64 starts of MoOCl4* on the clean face broke up, so it may split as it lands. Its state is only the lowest that stayed whole."]}, "run_times": ["a search for a fragment's layers with the learned potential PET-MAD (92 atoms): 1,230 s on 16 vCPUs (AMD EPYC).", "anneals by molecular dynamics, and relaxations with a learned potential, and not DFT (78 atoms): 112 s on one shared H100.", "relaxations with a learned potential, and not DFT (78 atoms): 1 s on one shared H100.", "rev-vdW-DF2 relaxation of a slab in our DFT code, 4 runs (78 atoms): 66 to 80 s each on 16 vCPUs (AMD EPYC).", "rev-vdW-DF2 single point on a slab in our DFT code, with a search for lower electronic states, 4 runs (78 to 85 atoms): 27 to 554 s each on 16 vCPUs (AMD EPYC).", "a search for a fragment's poses with the learned potential PET-MAD (72 atoms): 441 s on 16 vCPUs (AMD EPYC).", "a search for a step's saddles with the learned potential PET-MAD, 2 runs (73 to 85 atoms): 1,405 to 4,037 s each on 16 vCPUs (AMD EPYC, Intel Xeon).", "a search for a fragment's poses among spectators with the learned potential PET-MAD (84 atoms): 819 s on 16 vCPUs (AMD EPYC).", "rev-vdW-DF2 search for a saddle and its ends in our DFT code, with the learned potential PET-MAD choosing the steps (85 atoms): 4,656 s on 16 vCPUs (AMD EPYC).", "r²SCAN+rVV10 single point on a slab in our DFT code, with a search for lower electronic states, 2 runs (78 to 85 atoms): 158 to 216 s each on 16 vCPUs (AMD EPYC).", "optB88-vdW single point on a slab in our DFT code, with a search for lower electronic states, 2 runs (78 to 85 atoms): 51 to 53 s each on 16 vCPUs (AMD EPYC).", "RPBE single point on a slab in our DFT code, with a search for lower electronic states, 2 runs (78 to 85 atoms): 39 to 73 s each on 16 vCPUs (AMD EPYC, Intel Xeon).", "rev-vdW-DF2 force constants of an adsorbate by finite differences in our DFT code, 2 runs (85 atoms): 330 to 344 s each on 16 vCPUs (AMD EPYC)."]}